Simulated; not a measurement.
{"formula": "C12H16N2O4S2", "space_group": "P2_1", "property": "refractive index and optical absorption", "method": {"name": "r²SCAN+rVV10 by independent particles, moved to HSE06's gap, without excitons, local fields, phonons or spin–orbit coupling", "program": "dft", "known_error": "In our tests on three crystals of molecules or rare-gas atoms the refractive index was 6 to 9% too high, partly because their relaxed cells are denser than the measured ones."}, "notes": ["Local fields, which are strong in a molecule or a molecular ion, would lower the index most along its bonds, and can halve the birefringence, though they hardly changed a carbonate's.", "The onsets rest on HSE06's gap, which is too narrow in such crystals, and leave out excitons, which lower a real edge and so take back much of that error, or reverse it. In our two tests, that gap lay 0.3 and 0.4 eV above the measured edge of absorption.", "Coordinates of k are in the reciprocal axes of the conventional cell.", "The remaining notes are on the crystal's structure and ground state.", "In a crystal of molecules, the gap in r²SCAN+rVV10 was typically 35 to 45% narrower than by G₀W₀ in our tests."], "caution": "Some of these results are doubtful; see the notes after them.", "structure": {"cell": {"a": 9.927, "b": 5.481, "c": 13.647, "beta": 112.06}, "sites": [["C", "2a", 0.0191, 0, 0.3814], ["C", "2a", 0.0165, 0.219, 0.3291], ["C", "2a", 0.1039, 0.8702, 0.698], ["C", "2a", 0.0996, 0.4337, 0.5936], ["C", "2a", 0.1519, 0.395, 0.9031], ["C", "2a", 0.2198, 0.5858, 0.6198], ["C", "2a", 0.2223, 0.8065, 0.6715], ["C", "2a", 0.2978, 0.1558, 0.1867], ["C", "2a", 0.3054, 0.9669, 0.269], ["C", "2a", 0.3446, 0.9822, 0.6999], ["C", "2a", 0.3702, 0.7153, 0.9878], ["C", "2a", 0.4547, 0.6203, 0.3536], ["H", "2a", 0.0395, 0.3443, 0.8876], ["H", "2a", 0.1073, 0.2741, 0.3089], ["H", "2a", 0.1126, 0.8796, 0.4019], ["H", "2a", 0.107, 1.0405, 0.7388], ["H", "2a", 0.0983, 0.2624, 0.5539], ["H", "2a", 0.1747, 0.3952, 0.8309], ["H", "2a", 0.1804, 0.4394, 0.1179], ["H", "2a", 0.227, 0.2743, 0.962], ["H", "2a", 0.202, 0.8695, 0.2451], ["H", "2a", 0.3128, 0.5278, 0.6025], ["H", "2a", 0.3204, 0.0633, 0.343], ["H", "2a", 0.3911, 0.7068, 0.9149], ["H", "2a", 0.4063, 0.8895, 0.0273], ["H", "2a", 0.4006, 0.8537, 0.5765], ["H", "2a", 0.4218, 0.5652, 0.0412], ["H", "2a", 0.4847, 0.8185, 0.2388], ["O", "2a", 0.1595, 0.6821, 0.0612], ["O", "2a", 0.1804, 0.2897, 0.1632], ["O", "2a", 0.3676, 0.1298, 0.772], ["O", "2a", 0.3916, 0.1818, 0.1499], ["N", "2a", 0.4239, 0.8018, 0.2845], ["N", "2a", 0.4265, 0.9754, 0.6373], ["S", "2a", 0.1781, 0.699, 0.9555], ["S", "2a", 0.3586, 0.5567, 0.4288]], "relaxed_in": "r²SCAN+rVV10", "starting_structure": "a measured one from the Crystallography Open Database"}, "values": {"refractive_index_at_long_wavelengths": 1.76, "electronic_permittivity": 3.11, "refractive_index_at_589_nm": 1.81, "refractive_index_at_589_nm_by_polarisation": {"at 45° from c": 1.68, "along b": 1.78, "at 22° from a": 1.95}, "birefringence_at_long_wavelengths": 0.233, "birefringence_at_589_nm": 0.269, "abbe_number": 22, "onset_of_direct_absorption_at_1_per_μm_eV": 3.65, "onset_above_band_gap_eV": 0.04, "onset_of_direct_absorption_at_10_per_μm_eV": 4.21, "direct_absorption_at_589_nm_per_μm": 0, "efficiency_of_an_ideal_solar_cell_0.5_μm_thick_by_direct_absorption_percent": 0.6}, "ground_state": {"method": "r²SCAN+rVV10", "program": "dft", "energy_above_hull_meV_per_atom": 178, "magnetic_order": "none"}, "notes_on_the_results": {"notes": ["Every transition is moved up by 0.84 eV, which makes the least direct gap 3.65 eV, as in HSE06. The band gap in HSE06 is 3.61 eV, and without phonons nothing is absorbed between the two.", "The transition across r²SCAN+rVV10's least direct gap, at a point near k = (0, 0.2, 0), is weak: its Kane energy 2|p|²/m is 0.02 eV, as a mean over polarisations. The first transition at that point whose mean Kane energy is 1 eV or more lies 1.41 eV higher.", "Some polarisation reaches 1 per μm at 3.65 eV, but from 3.87 to 4.10 eV none does, and only at 4.21 eV do they all. The first polarisation lies at 31° from a and the last at 49° from a, 81° apart. In between, the strongest absorption falls back to 0.00 per μm, at 3.99 eV.", "Up to 11 eV, the mean ε₂, smoothed by 0.1 eV, has peaks of 1.3 at 4.4 eV, 3.1 at 5.0 eV, 2.3 at 6.2 eV and 2.4 at 8.1 eV.", "A weaker band lies below the main absorption, and the onset at 1 per μm may be either's.", "The remaining notes are on the crystal's structure and ground state.", "Its volume ends 8% smaller than in the measured structure from which it began. The calculation leaves out thermal and zero-point expansion."]}, "run_times": {"this_property": ["HSE06 single point with band energies (72 atoms, 18 k-points, bands at 8 k-points): 1.7 min on 32 vCPUs (Intel Xeon).", "r²SCAN+rVV10 single point with independent-particle optics (72 atoms, 30 k-points, 280 bands, k·p interpolation between the k-points): 95 s on 16 vCPUs (Intel Xeon).", "r²SCAN+rVV10 single point with independent-particle optics (72 atoms, 30 k-points, 1 k-point for the optics, 100 empty bands): 89 s on 16 vCPUs (Intel Xeon).", "Together these used 1.7 vCPU-hours."]}}